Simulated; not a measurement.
{"formula": "BeO", "space_group": "P4_2/mnm", "property": "point defect", "of": {"defect": "interstitial O"}, "method": {"name": "HSE06 supercell at one k-point, with the atoms held where r²SCAN left them after a search in PBEsol, and corrected for its size", "program": "VASP 6.6.1, with our DFT code for the band gap and the permittivities, and pydefect 0.10.1 for the correction", "known_error": "This sort of defect wasn't checked systematically, but donors' levels deeper than 0.1 eV were 0.3 eV from measured ones on average, and anion vacancies' 0.5 eV."}, "notes": ["Charges from +4 to −2 were calculated, in a supercell of 128 atoms whose images lie 10.7 Å apart. There, at one mean-value k-point, away from Γ, VASP relaxed 25 defect structures with PBEsol, and then, with r²SCAN, the best at each charge that the defect held. A relaxation stops, often at its first step in the second functional, once it is predicted to gain under 4 meV more in the first or 8 meV in the second, and that gain is counted. One that runs out of steps may have up to 50 meV left. The size correction (after Kumagai and Oba) uses a static permittivity of 5.7 to 7.3 by axis.", "Each charge's spin was chosen in PBEsol, at a k-point that splits degenerate levels, so a higher one may be the true one. Only the nearest neighbours are listed, so longer bonds may be left out.", "The remaining notes are on the crystal's structure and ground state.", "A real form can lie above another if it is made at high pressure or temperature. DFT can also misrank two forms, as r²SCAN puts rutile above anatase, and hcp Co above bcc.", "The gap in r²SCAN is typically 20 to 30% too narrow, by our tests."], "caution": "Some of these results are doubtful; see the notes after them.", "structure": {"cell": {"a": 4.604, "c": 2.683}, "sites": [["Be", "4f", 0.1733, 0.1733, 0], ["O", "4g", 0.1889, 0.8111, 0]], "relaxed_in": "r²SCAN", "starting_structure": "a calculated one from the Materials Project"}, "values": {"host_band_gap_eV": 9.14, "stable_charges": [1, 0, -2], "transition_levels": [{"charges": "+1/0", "above_valence_band_eV": 0.86, "below_conduction_band_eV": 8.28}, {"charges": "0/-2", "above_valence_band_eV": 4.64, "below_conduction_band_eV": 4.5}]}, "ground_state": {"method": "r²SCAN", "program": "our DFT code", "energy_above_hull_meV_per_atom": 15, "magnetic_order": "none"}, "notes_on_the_results": {"notes": ["VASP then ran HSE06 on five of the defect's structures and on the perfect cell, with the atoms held. Those are the states that were stable in r²SCAN or might become so, and the hybrid hasn't tested any other charge. The valence-band top is the perfect cell's highest level, moved by r²SCAN's step from its k-point to the true top, and the gap of 9.1 eV is HSE06's by our DFT code.", "As the Fermi level rises through the gap, the defect's charge goes from +1 to 0, then −2. (+1/0) lies 0.86 eV above the valence-band top and 8.28 eV below the conduction-band bottom. (0/−2) lies 4.64 eV above the valence-band top and 4.50 eV below the conduction-band bottom. It takes more than one electron at once (negative U), and there the charge −1 lies 0.13 eV higher.", "Counting from the valence-band top, the study from r²SCAN's energies, in the same gap, has (+1/0) at 1.09 eV; (0/−1) at 4.61 eV; (−1/−2) at 4.64 eV.", "At a charge of −2, it has 4 Be at 1.60 Å. At a charge of 0, it has 1 O at 1.43 Å and 2 Be at 1.58 Å, and one O atom has moved 0.7 Å away from it. At a charge of +1, with one unpaired electron and 80% of the atoms' spin on two O, it has 1 O at 1.34 Å.", "At a charge of +1, HSE06 leaves a force of 1.5 eV/Å, net of any in the perfect cell, on an atom, so that state might gain up to some tenths of an eV by relaxing.", "HSE06 often makes so wide a gap too narrow, by a few tenths of an eV or, in the widest, by over 2 eV, so levels may lie further from one edge or both than is given, and one just inside the true gap may be missed.", "The remaining notes are on the crystal's structure and ground state.", "The crystal lies 15 meV per atom above another structure of this formula, a measured one (COD 9008861) in space group P6_3mc."]}, "run_times": {"this_property": ["Our DFT code, r²SCAN single point (8 atoms, 160 k-points): 4 s on 4 vCPUs (AMD EPYC).", "Our DFT code, HSE06 single point with band energies (8 atoms, 108 k-points, bands at 1 k-point): 7 s on 16 vCPUs (AMD EPYC).", "Our DFT code, r²SCAN single point with band energies (8 atoms, 539 k-points, bands at 4 k-points): 5 s on 4 vCPUs (AMD EPYC).", "Our DFT code, r²SCAN DFPT Γ-point phonons, permittivity and Born charges with their ground state (8 atoms, 160 k-points, further k-points of its own for the field's response): 12 s on 4 vCPUs (AMD EPYC).", "pydefect, finite-size charge corrections, 30 runs: 1 to 3 s each on 4 vCPUs, summing to 65 s.", "Its runs, timed or not, include those on the perfect crystal, and the semilocal search for the defect's structures."]}}